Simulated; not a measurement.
{"formula": "BaNb2O3(PO4)2", "space_group": "R-3m", "property": "refractive index and optical absorption", "method": {"name": "r²SCAN by independent particles, moved to HSE06's gap, without excitons, local fields, phonons or spin–orbit coupling", "program": "dft", "known_error": "In our tests on 54 crystals with direct gaps over 1.2 eV, it missed the refractive index measured below the gap by 3% on average, while Abbe numbers were about a quarter too high, and absorption near the edge was often only half the measured."}, "notes": ["The onsets share the error of HSE06's gap. In our tests on 25 oxides of early transition metals to which it gave 2 to 4 eV, HSE06 missed the measured gap, mostly an edge of absorption, by 0.4 eV on average, and was usually too wide.", "The remaining notes are on the crystal's structure and ground state.", "The gap in r²SCAN is typically 20 to 30% too narrow, by our tests."], "values": {"refractive_index_at_long_wavelengths": 1.89, "electronic_permittivity": 3.58, "refractive_index_at_589_nm": 1.95, "refractive_index_at_589_nm_by_polarisation": {"across c": 1.97, "along c": 1.92}, "birefringence_at_long_wavelengths": 0.029, "birefringence_at_589_nm": 0.05, "abbe_number": 20, "onset_of_direct_absorption_at_1_per_μm_eV": 3.79, "onset_above_band_gap_eV": 0.28, "onset_of_direct_absorption_at_10_per_μm_eV": 4.37, "direct_absorption_at_589_nm_per_μm": 0, "efficiency_of_an_ideal_solar_cell_0.5_μm_thick_by_direct_absorption_percent": 0.3}, "structure": {"cell": {"a": 5.296, "c": 29.096}, "sites": [["Ba", "3a", 0, 0, 0], ["Nb", "6c", 0, 0, 0.129], ["P", "6c", 0, 0, 0.3994], ["O", "6c", 0, 0, 0.3477], ["O", "9d", 0.5, 0, 0.5], ["O", "18h", 0.1585, 0.8415, 0.582]], "relaxed_in": "r²SCAN", "starting_structure": "a calculated one, made by putting other elements into a structure from the Materials Project or the Crystallography Open Database and relaxing it with the learned potential PET-OMat"}, "ground_state": {"method": "r²SCAN", "program": "dft", "energy_above_hull_meV_per_atom": 4, "magnetic_order": "none"}, "notes_on_the_results": {"notes": ["Every transition is moved up by 1.00 eV, which makes the least direct gap 3.51 eV, as in HSE06. That is also its band gap.", "The transition across r²SCAN's least direct gap, at Γ, is forbidden or nearly so: its Kane energy 2|p|²/m is under 0.01 eV. The first transition at that point whose mean Kane energy is 1 eV or more lies 0.80 eV higher.", "Some polarisation reaches 1 per μm at 3.76 eV, and at 3.99 eV all of them do, a spread of 0.23 eV. By axis, it is first reached at 3.76 eV across c and 3.99 eV along c.", "Up to 11 eV, the mean ε₂, smoothed, has peaks of 4.6 at 4.7 eV, 3.8 at 6.6 eV, 1.8 at 8.0 eV and 3.5 at 9.7 eV."]}, "run_times": {"this_property": ["HSE06 single point with band energies (16 atoms, 49 k-points, bands at 3 k-points): 23 s on 16 vCPUs (AMD EPYC).", "r²SCAN single point with independent-particle optics, 2 runs (16 atoms, 81 k-points): 12 s (1 k-point for the optics, 41 empty bands) and 6.1 min (65 empty bands) on 4 vCPUs (AMD EPYC).", "Together these used 31 vCPU-minutes."]}}